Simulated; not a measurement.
{"formula": "YPd2Au6", "space_group": "C2/m", "property": "plasma frequency and Fermi velocity", "method": {"name": "r²SCAN", "program": "The DFT code and BoltzTraP2 26.3.1", "known_error": "In our tests on 28 metals, its plasma frequencies missed the measured ones by 13% in the median and were mostly too high, most of all in the magnets Fe and FeSn, at 1.7 and 2.6 times the measured."}, "notes": ["BoltzTraP2 interpolated the bands from 946 irreducible k-points. The sums over the Fermi surface are at 300 K, without spin–orbit coupling. The plasma frequency is Drude's, unscreened. All electrons are taken to have one mean free path λ, which isn't calculated. Correlations that make electrons heavier are left out."], "values": {"plasma_frequency_eV": 5.21, "rms_fermi_velocity_1e5_m_per_s": 8.29, "resistivity_times_mean_free_path_1e-16_ohm_m2": 15.8, "lowest_plasma_frequency_eV": 4.57, "highest_plasma_frequency_eV": 5.5, "resistivity_times_mean_free_path_along_best_axis_1e-16_ohm_m2": 14.0, "resistivity_times_mean_free_path_along_worst_axis_1e-16_ohm_m2": 20.0}, "structure": {"cell": {"a": 12.499, "b": 4.079, "c": 6.628, "beta": 108.65}, "sites": [["Y", "2a", 0, 0, 0], ["Pd", "4i", 0.4481, 0, 0.6692], ["Au", "4i", 0.1089, 0, 0.661], ["Au", "4i", 0.2256, 0, 0.3402], ["Au", "4i", 0.3301, 0, 0.9903]], "relaxed_in": "r²SCAN", "starting_structure": "a calculated one from the Alexandria database"}, "ground_state": {"method": "r²SCAN", "program": "dft", "energy_above_hull_meV_per_atom": 22, "magnetic_order": "none"}, "notes_on_the_results": {"notes": ["The plasma frequency is 4.57 eV at 10° from a and 5.50 across that direction, with a root mean square of 5.21. On their own k-mesh, these sums have 0.27 states per eV and atom at the Fermi level.", "The resistivity times λ is 14.0 × 10⁻¹⁶ Ω m² at 8° from the normal to the ab plane, 14.5 along b and 20.0 at 8° from a, with a harmonic mean of 15.8."]}, "run_times": {"this_property": ["r²SCAN single point with band energies, 5 runs (9 atoms, 288 k-points): from 11 s (bands at 144 k-points) to 23 s (bands at 946 k-points) on 16 vCPUs (AMD EPYC), summing to 94 s.", "BoltzTraP2, band interpolation and Boltzmann transport, 3 runs (9 atoms, 4 bands): from 9 s (144 irreducible k-points) to 11 s (946 irreducible k-points) on 4 vCPUs (AMD EPYC), summing to 30 s.", "Together these used 27 vCPU-minutes."]}}